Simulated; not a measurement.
{"property": "binding of a point defect to a dislocation", "host": "InP", "host_structure": "zinc-blende", "dislocation": "Lomer edge dislocation", "burgers_vector": "1/2⟨110⟩, 4.18 Å long", "line": "⟨110⟩", "glide_plane": "{001}", "core": "P core", "form": "5/7 ring (rings as seen along the line)", "defect": "Ga in place of P", "series": ["Substitutes for P, and its vacancy, at the Lomer edge dislocation (P core) in InP, by defect", "Ga in place of P at the dislocations of InP, by dislocation"], "definition": "The defect's energy in the perfect crystal less that at its best place found at the core, each over the same cell without it, so that a positive value means attraction. The defect is defined by the atoms added and removed, and may take any shape. The main value has the Fermi level at the middle of each method's own gap, and on each side the charge that HSE06 makes stable there, among those found. The cores' own bands keep their filling.", "cell": "A periodic cell of 560 atoms, 16.7 Å long along the line, has two straight dislocations of opposite sign. Each lies 21 Å from the nearest other, and the cell was strained to cancel its mean stress, except along the line. The two cores are chemically unlike, and can carry opposite charges, which shifts each one's electrostatic potential. One dislocation takes the defect.", "method": "Plane-wave PAW DFT in our DFT code, at 0 K, with no vibrations or spin–orbit coupling. Every run has a cutoff of 330 eV (the middle of its fade, and below the program's default for many elements) and Gaussian smearing of 0.01 eV. r²SCAN relaxed the structures, at its own lattice. The values in HSE06 and a dielectric-dependent r²SCAN hybrid (10.3% exact exchange, which is 1/ε∞ in r²SCAN) are single points on those. Each supercell's energy follows our DFT code's search for lower electronic states, magnetic ones included. The reference is a perfect supercell of 576 atoms with the same length along the line. Forces are under 0.02 eV/Å, at the k-point (¼, ¼, ¼). Charged cells have Kumagai and Oba's correction, with r²SCAN's static permittivity (a mean of 12.7), and the two cells are aligned by the potential at the atoms farthest from the cores. A charge counts only where our own test finds its carriers bound to the defect, and not spread through the cell or along a core. A carrier that only a hybrid's own relaxation would trap is missed.", "search": "At the core the learned potential PET-MAD made 55 relaxations, from unlike sites and from random leaps. At each charge of the main search another learned potential relaxed 35 starts. DFT relaxed 19 structures: the lowest of those and some sites picked for their strain or bonding, and at other charges its own lowest and some with a bond opened. The perfect crystal was searched likewise, with 11 in DFT.", "known_errors": "This kind of calculation missed its small check against measurements. In Si, r²SCAN binds neutral O 44% and neutral B 90% more strongly than measured, and neutral Au 53% more weakly, though measurements average over sites. A weaker check of sites, mostly against images of nitride alloys, passed with 9 of 10: in eight cases in GaN, AlN and diamond (four from one experiment) r²SCAN puts the solute on the observed side of the core, as its size alone would, and in GaN it picks the dislocation that gathers more Al, but not the one that gathers more Mg. Binding energies in other hosts, and the charge levels, are unchecked. In 15 repeats, a cell with 1.8 times the atoms changed r²SCAN's binding by 0.025 eV (3%) on average, and by up to 0.08 eV (20%) for a charged dopant in GaAs. In 5, a longer line changed it by 0.016 eV (1%) on average. In 29 random cases, two searches from different seeds, one twice as wide and neither with exchanges of atoms, gave main values within 0.05 eV in 25. For a vacancy and an interstitial in SiC they differed by 0.6 and 0.7 eV (19 and 66%). In 6 cases the energy at some charge differed by over 0.1 eV, so the other charges and the levels are less sure. On 67 bindings in 14 semiconductors, r²SCAN in VASP differed by 0.024 eV (2%) on average, and at most by 0.18 eV (43%), for Cu in InP. That leaves out five in which VASP ended in another spin state, and those in which it gave no value. In 58 tests of r²SCAN, PBEsol and RPBE on small cells, these settings gave forces within 0.5% of those at 600 eV with the default cores.", "doubts": ["A charged defect's binding here includes the electrostatic potential of a charged line, which depends on the distance to the other core, and in a real crystal on its screening.", "Some of these results are doubtful; see the notes after them."], "charge": {"at_the_core": -1, "in_the_perfect_crystal": 0}, "binding_energy_eV": {"r²SCAN": 1.29, "HSE06": 1.28, "dielectric-dependent r²SCAN hybrid": 1.34}, "by_charge": {"+2": {"r²SCAN at the core": "changes the other dislocation's bonds, probably by passing carriers to it", "r²SCAN in the perfect crystal": "4 In at 2.59–2.95 Å, 0.0 μB, and metastable, as freeing carriers to a band gains 0.26 eV"}, "+1": {"r²SCAN at the core": "not calculated", "r²SCAN in the perfect crystal": "4 In at 2.71 Å, 3.0 μB"}, "0": {"r²SCAN at the core": "1 P + 3 In at 2.32–2.76 Å, 0.0 μB", "r²SCAN in the perfect crystal": "4 In at 2.62–2.65 Å, 2.0 μB", "binding_eV": {"r²SCAN": 1.15, "HSE06": 1.2}}, "−1": {"r²SCAN at the core": "1 P + 3 In at 2.34–2.62 Å, 1.0 μB", "r²SCAN in the perfect crystal": "4 In at 2.56–2.58 Å, 1.0 μB", "binding_eV": {"r²SCAN": 1.31, "HSE06": 1.37}}, "−2": {"r²SCAN at the core": "1 P + 3 In at 2.35–2.56 Å, 0.0 μB, but not stable while the clean core is neutral, so the core itself may hold these carriers", "r²SCAN in the perfect crystal": "4 In at 2.51–2.52 Å, 0.0 μB"}}, "charge_levels": {"about": "Transitions between the charges that count, in eV above the perfect crystal's valence edge, so with no shallow, hydrogen-like ones. HSE06 has only the charges that r²SCAN makes stable, or nearly so, in or near its gap, at the core or in the crystal. The core's are given only within the window in which the clean core stays neutral, as judged by the clean array's bands and by opening a bond to trap two carriers.", "r²SCAN": {"crystal's_gap": 1.03, "in_the_perfect_crystal": {"+1/0": 0.26, "0/−1": 0.54, "−1/−2": 0.87}, "window": [0.37, 0.61], "at_the_core": "none found", "binding_eV_with_the_Fermi_level_at_the_window's_ends": [1.15, 1.31]}, "HSE06": {"crystal's_gap": 1.36, "in_the_perfect_crystal": {"+1/0": 0.52, "0/−1": 0.77, "−1/−2": 1.09}, "window": [0.44, 0.91], "at_the_core": {"0/−1": 0.6}, "binding_eV_with_the_Fermi_level_at_the_window's_ends": [1.12, 1.37]}}, "by_place": {"about": "r²SCAN's binding at each unlike place that it relaxed, with the charge 0 there and in the perfect crystal. It leaves out 1 where the defect didn't hold that charge or the other dislocation changed, which may be lower. ", "columns": ["x from the core's middle (Å)", "y", "the clean site's volume (% over the crystal's)", "nearest atoms", "binding (eV)"], "rows": [[0.3, -3.0, "1 P + 3 In at 2.32–2.76 Å, with 0 μB, for 2 in the crystal", 1.15], [4.8, -0.3, 3.1, "4 In at 2.65–2.81 Å, with 0 μB, for 2 in the crystal"], [-9.0, -0.4, 1.4, "4 In at 2.59–2.76 Å, with 0 μB, for 2 in the crystal", 0.96], [0.0, 3.6, -10.0, "4 In at 2.49–2.66 Å, with 0 μB, for 2 in the crystal", 0.43], [10.4, -9.1, -0.3, "4 In at 2.54–2.73 Å, with 0 μB, for 2 in the crystal", 0.15, "between the dislocations"]]}, "structures_in_r²SCAN": {"about": "Of the main states. Atoms are given in Å from the guest, with z along the line, and at the core y normal to {001}. The crystal's nearest neighbours are 2.56 Å apart. A Löwdin charge depends on its basis, and suits only a comparison of the two places.", "clean_core": {"period_ang": 4.18, "in_8.35_ang_of_line": {"rings_of_3_4_5_or_7_atoms": {"5": 4, "7": 4}, "atoms_without_their_four_usual_neighbours": {"P bonded to 3 In and 1 P": 4}}, "shortest_and_longest_bonds_ang": {"In–P": [2.47, 2.72], "P–P": [2.23, 2.23]}, "least_and_greatest_bond_angle_deg": [92, 129]}, "at_the_core": {"ang_from_the_core's_middle": 1.1, "side": "level with its middle", "clean_site's_Voronoi_volume_percent_over_the_crystal's": -3.0, "clean_site's_neighbours": {"In": 3, "P": 1}, "electron's_potential_energy_at_the_clean_site_over_the_far_atoms'_eV": -0.81, "nearest_atoms": "1 P + 3 In at 2.34–2.62 Å", "ang_off_its_site": 0.1, "host_atoms_that_moved_over_0.3_bonds": 0, "Lowdin_charge_e": -0.24, "moment_added_to_the_cell_muB": 1.0, "guest's_Hirshfeld_moment_muB": 0.24, "charge_correction_eV": 0.05, "atoms": ["Ga 0.00 0.00 0.00", "P -2.34 0.05 -0.02", "In 0.78 1.32 2.08", "In 1.79 -1.90 -0.08", "In 0.80 1.28 -2.14", "In -2.82 1.44 2.06", "In -2.82 1.43 -2.09", "P -0.97 3.07 -2.09", "P -0.99 3.10 2.09", "P 4.05 -0.47 -0.03", "P 1.31 -3.41 2.03", "P 0.07 0.06 4.24", "P 1.32 -3.45 -2.13", "P 0.07 0.04 -4.29", "In -3.87 -1.94 -0.03", "P 2.83 2.76 2.10", "P 2.83 2.75 -2.13", "In -1.02 4.44 -0.01"]}, "in_the_perfect_crystal": {"nearest_atoms": "4 In at 2.62–2.65 Å", "ang_off_its_site": 0.02, "host_atoms_that_moved_over_0.3_bonds": 0, "Lowdin_charge_e": -0.33, "moment_added_to_the_cell_muB": 2.0, "guest's_Hirshfeld_moment_muB": 0.5, "relaxation_volume_from_the_cell's_pressure_ang3": 8.8, "atoms": ["Ga 0.00 0.00 0.00", "In 2.44 0.95 0.11", "In -0.09 -2.62 -0.11", "In -1.29 0.79 -2.17", "In -1.17 0.95 2.18", "P 3.58 0.03 -2.03", "P 1.17 -3.38 2.04", "P -1.22 3.37 -2.08", "P -3.59 0.02 2.08", "P -0.01 -0.01 -4.23", "P 0.01 0.01 4.23", "P 1.20 -3.45 -2.14", "P 3.66 0.02 2.14", "P 2.44 3.49 0.02", "P -2.48 -3.46 -0.02", "P -1.22 3.49 2.12", "P -3.70 -0.02 -2.12"]}}, "notes_on_the_results": {"doubts": ["So whatever happens over about 5 Å from a core may owe more to the cell than to a lone dislocation."]}, "run_times": ["r²SCAN relaxation of the host alone in the dipole's cell, with a search for lower electronic states, in our DFT code (560 atoms): 52 s on one H200.", "a search of a defect's sites and shapes, with the learned potential PET-MAD, 2 runs (560 to 576 atoms): 171 to 258 s each on 16 vCPUs (AMD EPYC).", "r²SCAN relaxation of the defect in the dipole's cell, with a search for lower electronic states, in our DFT code, 19 runs (560 atoms): 52 to 289 s each on one H100.", "relaxations with a learned potential, and not DFT, 9 runs (560 to 576 atoms): 3 to 8 s each on one shared H100.", "HSE06 single point of the defect in the dipole's cell, with a search for lower electronic states, in our DFT code, 3 runs (560 atoms): 118 to 126 s each on one H100.", "HSE06 single point of the host alone in the dipole's cell, with a search for lower electronic states, in our DFT code (560 atoms): 99 s on one H200.", "r²SCAN relaxation of carriers that the clean core traps, in the dipole's cell, with a search for lower electronic states, in our DFT code, 2 runs (560 atoms): 76 to 107 s each on one H200.", "dielectric-dependent r²SCAN hybrid single point of the defect in the dipole's cell, with a search for lower electronic states, in our DFT code (560 atoms): 157 s on one H100.", "dielectric-dependent r²SCAN hybrid single point of the host alone in the dipole's cell, with a search for lower electronic states, in our DFT code (560 atoms): 132 s on one H200.", "r²SCAN relaxation of the host alone in the perfect supercell, with a search for lower electronic states, in our DFT code (576 atoms): 46 s on one H100.", "r²SCAN relaxation of the defect in the perfect supercell, with a search for lower electronic states, in our DFT code, 8 runs (576 atoms): 74 to 721 s each on one H200.", "r²SCAN relaxation of the defect in the perfect supercell, with a search for lower electronic states, in our DFT code, 3 runs (576 atoms): 51 to 650 s each on one H100.", "HSE06 single point of the defect in the perfect supercell, with a search for lower electronic states, in our DFT code, 4 runs (576 atoms): 110 to 261 s each on one H200.", "HSE06 single point of the host alone in the perfect supercell, with a search for lower electronic states, in our DFT code (576 atoms): 111 s on one H200.", "HSE06 single point of the defect in the perfect supercell, with a search for lower electronic states, in our DFT code (576 atoms): 135 s on one H100.", "dielectric-dependent r²SCAN hybrid single point of the defect in the perfect supercell, with a search for lower electronic states, in our DFT code (576 atoms): 180 s on one H200.", "dielectric-dependent r²SCAN hybrid single point of the host alone in the perfect supercell, with a search for lower electronic states, in our DFT code (576 atoms): 148 s on one H200."]}